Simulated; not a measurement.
{"formula": "Ba3Mn2MoO9", "space_group": "P-3m1", "property": "plasma frequency and Fermi velocity", "method": {"name": "r²SCAN+U (U = 1.7 eV on Mn and 2.7 eV on Mo)", "program": "The DFT code and BoltzTraP2 26.3.1", "known_error": "In our tests on 28 metals, its plasma frequencies missed the measured ones by 13% in the median and were mostly too high, most of all in the magnets Fe and FeSn, at 1.7 and 2.6 times the measured."}, "notes": ["BoltzTraP2 interpolated the bands from 2206 irreducible k-points. The sums over the Fermi surface are at 300 K, without spin–orbit coupling. The plasma frequency is Drude's, unscreened. All electrons are taken to have one mean free path λ, which isn't calculated. Correlations that make electrons heavier are left out.", "These figures depend on the U, and this method can leave a real Mott insulator metallic.", "These are the figures of the magnetic order that is given, and can change much with that order.", "The remaining notes are on the crystal's structure and ground state.", "r²SCAN+U can choose the wrong magnetic order, or give one to a crystal that really has none."], "caution": "Some of these results are doubtful; see the notes after them.", "values": {"plasma_frequency_eV": 0.87, "rms_fermi_velocity_1e5_m_per_s": 3.46, "resistivity_times_mean_free_path_1e-16_ohm_m2": 243, "lowest_plasma_frequency_eV": 0.61, "highest_plasma_frequency_eV": 0.98, "resistivity_times_mean_free_path_along_best_axis_1e-16_ohm_m2": 197, "resistivity_times_mean_free_path_along_worst_axis_1e-16_ohm_m2": 457, "spin_polarisation_of_current_percent": 100}, "structure": {"cell": {"a": 5.696, "c": 7.006}, "sites": [["Ba", "1a", 0, 0, 0], ["Ba", "2d", "1/3", "2/3", 0.3255], ["Mn", "2d", "1/3", "2/3", 0.8449], ["Mo", "1b", 0, 0, 0.5], ["O", "3e", 0.5, 0, 0], ["O", "6i", 0.1599, 0.8401, 0.6581]], "relaxed_in": "r²SCAN+U (U = 1.7 eV on Mn and 2.7 eV on Mo)", "starting_structure": "a calculated one from the Alexandria database"}, "ground_state": {"method": "r²SCAN+U", "program": "dft", "energy_above_hull_meV_per_atom": 9, "magnetic_order": "ferromagnetic"}, "notes_on_the_results": {"notes": ["The plasma frequency is 0.98 eV in the ab plane and 0.61 along c, with a root mean square of 0.87.", "The resistivity times λ is 197 × 10⁻¹⁶ Ω m² in the ab plane and 457 along c, with a harmonic mean of 243.", "The mean plasma frequency is 0.87 eV for the majority spin and 0.00 eV for the minority spin, which add in squares. In these sums the two spins have 0.03 and 0.00 states per eV and atom. With one relaxation time, the current's spin polarisation is 100%, in favour of the majority spin.", "In this method it has few carriers, whose number rests on a slight overlap of the bands, so these figures are only rough.", "The remaining notes are on the crystal's structure and ground state.", "The Mn ions lie on a symmetry axis and, by a rough count from the net moment, may have their d level partly filled, and only one Jahn–Teller distortion that alternates from ion to ion was tried, on Mn. So r²SCAN+U could have missed a gap that needs such a distortion, or an order of the orbitals or charges.", "The crystal comes out as a metal with its U, which suits insulators: a U favours moments, and an order of charges or orbitals that would open a gap can be missed.", "r²SCAN+U can leave a compound of trivalent Mn without a gap, and in another magnetic order, where the real one is an insulating antiferromagnet."]}, "run_times": {"this_property": ["r²SCAN+U single point with band energies, 13 runs (15 atoms, 486 k-points, spin-polarised): from 21 s (bands at 55 k-points) to 1.8 min (bands at 551 k-points) on 16 vCPUs (AMD EPYC), summing to 11 min.", "BoltzTraP2, band interpolation and Boltzmann transport, 5 runs (15 atoms, 2 bands): from 2 s (55 irreducible k-points) to 19 s (2,206 irreducible k-points) on 4 vCPUs (AMD EPYC), summing to 31 s.", "Together these used 2.9 vCPU-hours."]}}